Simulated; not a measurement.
{"formula": "LaIn2Sb2", "space_group": "Cmcm", "property": "plasma frequency and Fermi velocity", "method": {"name": "r²SCAN+rVV10", "program": "The DFT code and BoltzTraP2 26.3.1", "known_error": "In our tests on 28 metals, its plasma frequencies missed the measured ones by 13% in the median and were mostly too high, most of all in the magnets Fe and FeSn, at 1.7 and 2.6 times the measured."}, "notes": ["BoltzTraP2 interpolated the bands from 2397 irreducible k-points. The sums over the Fermi surface are at 300 K, without spin–orbit coupling. The plasma frequency is Drude's, unscreened. All electrons are taken to have one mean free path λ, which isn't calculated. Correlations that make electrons heavier are left out."], "structure": {"cell": {"a": 4.341, "b": 30.254, "c": 4.425}, "sites": [["La", "4c", 0, 0.1651, 0.25], ["In", "4c", 0, 0.5411, 0.25], ["In", "4c", 0, 0.9438, 0.25], ["Sb", "4c", 0, 0.3705, 0.25], ["Sb", "4c", 0, 0.7503, 0.25]], "relaxed_in": "r²SCAN+rVV10", "starting_structure": "a calculated one from the Alexandria database"}, "values": {"plasma_frequency_eV": 4.35, "rms_fermi_velocity_1e5_m_per_s": 8.84, "resistivity_times_mean_free_path_1e-16_ohm_m2": 24.9, "lowest_plasma_frequency_eV": 1.27, "highest_plasma_frequency_eV": 5.32, "resistivity_times_mean_free_path_along_best_axis_1e-16_ohm_m2": 16.0, "resistivity_times_mean_free_path_along_worst_axis_1e-16_ohm_m2": 177}, "ground_state": {"method": "r²SCAN+rVV10", "program": "dft", "energy_above_hull_meV_per_atom": 72, "magnetic_order": "none"}, "notes_on_the_results": {"notes": ["The plasma frequency is 5.32 eV along c, 5.18 along a and 1.27 along b, with a root mean square of 4.35. On their own k-mesh, these sums have 0.27 states per eV and atom at the Fermi level.", "The resistivity times λ is 16.0 × 10⁻¹⁶ Ω m² along c, 19.0 along a and 177 along b, with a harmonic mean of 24.9."]}, "run_times": {"this_property": ["r²SCAN+rVV10 single point with band energies, 10 runs (10 atoms, 243 k-points): from 13 s (bands at 85 k-points) to 49 s (bands at 1,199 k-points) on 16 vCPUs (AMD EPYC), summing to 4.8 min.", "BoltzTraP2, band interpolation and Boltzmann transport, 5 runs (10 atoms): from 4 s (5 bands, 85 irreducible k-points) to 39 s (6 bands, 2,397 irreducible k-points) on 4 vCPUs (AMD EPYC), summing to 61 s.", "Together these used 80 vCPU-minutes."]}}